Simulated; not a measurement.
{"formula": "Y2Au5F21", "space_group": "P2/c", "property": "spin–orbit splittings at the band edges", "method": {"name": "r²SCAN with spin–orbit coupling", "program": "dft", "known_error": "In our tests on 11 semiconductors with no atom heavier than tellurium, r²SCAN's split-off energies were typically 5% under the measured ones (in Carrier and Wei, arXiv:cond-mat/0403409), while its gaps are usually too narrow, and its spin splittings have had only one test against measurement (Sakano et al., arXiv:1205.3005)."}, "notes": ["The bands, and so the gap, were made self-consistent with spin–orbit coupling, with no atom moved.", "The crystal has an inversion, which with time reversal keeps every level twofold, so no band's spins are split.", "Coordinates of k are in the reciprocal axes of the conventional cell.", "The remaining notes are on the crystal's structure and ground state.", "In our tests on compounds of Rh, Ir, Pd, Pt or Au with oxygen or a halogen, the gap in r²SCAN was typically 30 to 50% narrower than HSE06's, which may itself be too wide.", "With spin–orbit coupling a gap in r²SCAN is usually too narrow, so it needn't be nearer the real one than the gap without."], "caution": "The crystal's structure or ground state is in some doubt; see the notes after the results.", "values": {"r²SCAN_gap_without_the_coupling_eV": 2.47, "r²SCAN_gap_with_the_coupling_eV": 2.33, "valence_top_at": "zone-boundary point k = (0.5, 0, 0)", "conduction_bottom_at": "Γ", "valence_spin_splitting_meV": 0, "valence_spin_splitting_coefficient_α_eV_Å": 0, "conduction_spin_splitting_meV": 0, "conduction_spin_splitting_coefficient_α_eV_Å": 0}, "structure": {"cell": {"a": 9.006, "b": 7.952, "c": 14.763, "beta": 126.43}, "sites": [["Y", "4g", 0.3137, 0.3296, 0.4983], ["Au", "2e", 0, 0.9738, 0.25], ["Au", "4g", 0.1931, 0.4387, 0.7072], ["Au", "4g", 0.3728, 0.1736, 0.0976], ["F", "2b", 0.5, 0.5, 0], ["F", "4g", 0.0342, 0.46, 0.416], ["F", "4g", 0.101, 0.1983, 0.8619], ["F", "4g", 0.1028, 0.1422, 0.369], ["F", "4g", 0.1939, 0.2953, 0.6018], ["F", "4g", 0.1922, 0.4145, 0.311], ["F", "4g", 0.2437, 0.1636, 0.1628], ["F", "4g", 0.3608, 0.417, 0.1056], ["F", "4g", 0.3789, 0.0681, 0.5913], ["F", "4g", 0.4135, 0.3198, 0.8224], ["F", "4g", 0.4826, 0.1739, 0.4621]], "relaxed_in": "r²SCAN", "starting_structure": "a measured one from the Crystallography Open Database"}, "ground_state": {"method": "r²SCAN", "program": "dft", "energy_above_hull_meV_per_atom": 0, "magnetic_order": "none"}, "notes_on_the_results": {"notes": ["Without the coupling, neither edge is a threefold level that lies clear of the other bands, so no split-off energy is given.", "The remaining notes are on the crystal's structure and ground state.", "The ground state's band edges weren't searched for again with spin–orbit coupling, so its gap with that may be too wide."]}, "run_times": {"this_property": ["r²SCAN+SOC single point with band energies (56 atoms, 18 k-points, with a search for the band edges over many further k-points): 88 s on 16 vCPUs (AMD EPYC)."]}}